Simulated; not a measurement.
{"property": "formation energy and charge levels of a defect in a 2D semiconductor or insulator", "host": "monolayer WSe₂ (2H)", "formula": "WSe2", "defect": "Nb on a site of W beside O on a site of Se", "symbol": "Nb_W–O_Se", "series": ["Atoms on a site of W, beside O on a site of Se, in monolayer WSe₂, with what is put in changing", "Monolayers with Nb on the site of a cation beside O on the site of an anion, with the host changing"], "method": "Plane-wave PAW DFT in our DFT code, on a free-standing monolayer that repeats only in its plane, with no symmetry and no vibrations. r²SCAN+rVV10 made 58 rough relaxations in a cell of 48 sites at one k-point, from different sites, remade bonds, random moves and net spins, and from the lowest neutral shapes among 120 relaxations in the learned potential PET-MAD and in another. r²SCAN+rVV10 relaxed the lowest few at each charge in the main cell of 108 sites at Γ, and HSE06, which has no dispersion here, relaxed the lowest few of those, and each charge's shape at the next. r²SCAN+rVV10 also tried HSE06's lowest. rev-vdW-DF2 relaxed only r²SCAN+rVV10's lowest, or failing that HSE06's. Each of these three functionals has its own lattice, which is held. Forces were brought under 0.025 eV/Å. The charges from −2 to +2 were tried. The screened hybrid is a single point on HSE06's structure. It is r²SCAN with a share of exact exchange that follows the sheet's calculated screening, from 6% at short range to 100% at long range. Spin–orbit coupling is only in the values that name it, which are single points with any moment along the normal. Each listed charge's lowest state in the main cell was tested by our DFT code's search for lower electronic states. A charged cell is corrected to a lone defect by our own form of the dielectric-slab correction (after Komsa and others, Phys. Rev. X 4, 031044), with r²SCAN+rVV10's static polarisabilities and the far atoms' potentials. VASP 6.6.1 repeated r²SCAN+rVV10's structures as single points.", "lab_check_and_known_error": "This kind missed its lab check for levels, sites and ionisation energies, and passed it for the type of doping. The levels were measured by tunnelling in Mo and W dichalcogenides on substrates, while these sheets are free, and are themselves uncertain by 0.1 to 0.35 eV. With spin–orbit shifts added, HSE06's one-electron levels missed 21 measured depths by 0.30 eV on average (14% of the gap, against a mark of 10%), mostly by being shallower, and ordered 87% of clearly different pairs rightly. Its charge transition levels missed 12 by 0.29 eV (15%), the screened hybrid's by 0.27 (14%), and both ordered only 55% rightly. HSE06 had the measured type of doping in 24 of 26 cases, and the site, shape or spin in 10 of 14, some of them measured on thicker crystals, and two hosts' ionisation energies missed by 3% on average. Before doubtful measurements were set aside those were 25 of 29, 10 of 15 and, for three hosts, 6%. No formation energy was checked against a measurement. In r²SCAN+rVV10, and mostly in Mo and W dichalcogenides, a cell about twice as large moved formation energies and levels by 0.02 eV on average (under 1% of the mean energy or gap), though a shallow carrier's can move by 0.2. In that functional VASP repeated 49 formation energies to 0.02 eV on average (0.7% of their mean size), and 99 levels to under 0.01 eV (0.3% of the gap). In 59 cases from across this kind, a search with three times the starts found an HSE06 state that was over 0.1 eV lower (4% of a typical gap) at 10 of 195 charges, by up to 0.85 eV, though at none in a Mo or W dichalcogenide.", "definitions": "A defect counts as named while its guests stay near their sites and no other atom leaves its own by most of a bond. Other defects of the same atoms, such as swaps, weren't searched in full. Charge transition levels are thermodynamic, between the lowest shapes and spins found at each charge, and include the weakly screened energy of charging a sheet in vacuum. Of the band gaps, only the screened hybrid's and G₀W₀'s have that energy too, so a level just beyond another method's edge (a negative depth) can be inside a free sheet's gap. The screened hybrid's depths can be a few tenths of an eV too large, as its gap is mostly wider than G₀W₀'s and lacks spin–orbit coupling. A substrate or a dielectric would narrow the gap, and make donors and acceptors shallower. A carrier spreads over the cell if its mean weight on the outer half of the atoms is over 60% of that on all. A charge that is only such a carrier isn't counted, and a method that doesn't hold a charge has no value for its levels. A defect that is positive at mid-gap acts as a donor, and one that is negative as an acceptor, while a neutral one may still be a deep trap. There two charges are given where a level lies within 0.1 eV, and a neutral defect's spread carrier counts as given up. The screening length is 2π times the in-plane polarisability. One-electron levels are Kohn–Sham eigenvalues above that method's valence band, aligned by the far atoms with no charge correction. They're among the ten bands on either side of the last filled one, less those that spread over the cell. Without spin or spin–orbit coupling each holds two electrons. HSE06's solid reservoirs have r²SCAN+rVV10's cells, which are scaled to its own minimum unless they hold layers, chains or molecules. In a limit that is rich in one of the host's elements, the monolayer sets the other's, and no further compound is considered. A method in which the monolayer is unstable against its elements has no such limits. Heights count from the bent sheet, and nearest atoms are in Å from the defect's middle, with z along the normal. Moments are Hirshfeld's. A small v is a vacancy.", "notes": ["At the charge +2, r²SCAN+rVV10 didn't hold a further hole at the defect.", "At the charge -2, r²SCAN+rVV10 didn't hold a further electron at the defect.", "In the screened hybrid the charge +1 is stable over less than 0.15 eV, which is within the method's error."], "host_values": {"lattice_constants_Å": {"HSE06": [3.287], "r²SCAN+rVV10": [3.299], "rev-vdW-DF2": [3.304]}, "bonds_in_HSE06_Å": {"W–Se": [2.52]}, "band_gap_eV": {"HSE06": 2.08, "screened hybrid": 2.58, "r²SCAN+rVV10": 1.7, "rev-vdW-DF2": 1.6, "r²SCAN+rVV10 with spin–orbit coupling": 1.41, "G₀W₀ from r²SCAN, on HSE06's structure": 2.35}, "valence_band_from_the_vacuum_eV": {"HSE06": -5.47, "screened hybrid": -5.77, "r²SCAN+rVV10": -5.34, "rev-vdW-DF2": -5.31, "r²SCAN+rVV10 with spin–orbit coupling": -5.09}, "static_screening_length_in_r²SCAN+rVV10_Å": 44.1, "formation_energy_eV_per_formula_unit": {"HSE06": -1.94, "r²SCAN+rVV10": -1.62, "rev-vdW-DF2": -1.48}}, "formation_energy_when_neutral_eV": {"caution": "Some of these results are doubtful; see the notes after them.", "from bcc Nb, O₂ gas, bcc W and solid Se (P3_121)": {"HSE06": -2.49, "r²SCAN+rVV10": -2.93, "rev-vdW-DF2": -2.8, "r²SCAN+rVV10 in VASP": -2.97}, "on the two limits": "They are lower bounds, since a guest's own compounds with the host's elements may form first, which can raise them by several eV.", "W-rich, with Nb from bcc Nb and O from O₂ gas": {"HSE06": -3.46, "r²SCAN+rVV10": -3.74, "rev-vdW-DF2": -3.54}, "Se-rich, with Nb from bcc Nb and O from O₂ gas": {"HSE06": -4.44, "r²SCAN+rVV10": -4.55, "rev-vdW-DF2": -4.28}, "notes_on_the_results": {"caution": ["In rev-vdW-DF2 a carrier spreads over the cell, unlike in HSE06."]}}, "energy_to_part_it_into_its_two_neutral_defects_eV": {"HSE06": 0.25, "r²SCAN+rVV10": 0.2, "rev-vdW-DF2": 0.16}, "charge_with_the_Fermi_level_at_mid_gap": {"HSE06": "-1", "screened hybrid": "-1", "r²SCAN+rVV10": "-1", "rev-vdW-DF2": "-1"}, "charges_stable_within_the_gap": {"HSE06": [0, -1], "screened hybrid": [1, 0, -1]}, "charge_transition_levels": [{"transition": "(+1/0)", "caution": "Some of these results are doubtful; see the notes after them.", "from_the_vacuum_eV": {"HSE06": -5.75, "screened hybrid": -5.75}, "above_the_valence_band_eV": {"HSE06": -0.28, "screened hybrid": 0.02}, "below_the_conduction_band_eV": {"HSE06": 2.35, "screened hybrid": 2.56}, "notes_on_the_results": {"caution": ["The defect overlaps its images, so this value depends on the cell's size. At the charge +1 the carrier is lower when spread over the cell in HSE06, where a higher state that holds it is counted."]}}, {"transition": "(0/-1)", "caution": "Some of these results are doubtful; see the notes after them.", "from_the_vacuum_eV": {"HSE06": -4.9, "screened hybrid": -4.91, "r²SCAN+rVV10": -4.88, "rev-vdW-DF2": -4.9, "r²SCAN+rVV10 with spin–orbit coupling": -4.74, "r²SCAN+rVV10 in VASP": -4.88}, "above_the_valence_band_eV": {"HSE06": 0.57, "screened hybrid": 0.86, "r²SCAN+rVV10": 0.47, "rev-vdW-DF2": 0.42, "r²SCAN+rVV10 with spin–orbit coupling": 0.34}, "below_the_conduction_band_eV": {"HSE06": 1.5, "screened hybrid": 1.72, "r²SCAN+rVV10": 1.23, "rev-vdW-DF2": 1.18, "r²SCAN+rVV10 with spin–orbit coupling": 1.07}, "notes_on_the_results": {"caution": ["In rev-vdW-DF2 and r²SCAN+rVV10 with spin–orbit coupling a carrier spreads over the cell, unlike in HSE06."]}}], "agreement_of_the_methods": "HSE06, r²SCAN+rVV10 and rev-vdW-DF2 agree on the sign of the formation energy from the elements, and span 0.44 eV, or 15% of the largest. HSE06, screened hybrid, r²SCAN+rVV10 and rev-vdW-DF2 agree on its charge at mid-gap. From the vacuum, the 2 functionals' (+1/0) levels span 0.00 eV, or 0% of HSE06's gap. From the vacuum, the 4 functionals' (0/-1) levels span 0.03 eV, or 1% of HSE06's gap.", "states": [{"charge": 1, "method": "HSE06", "net_spin_μB": 0, "structure": "One Nb lies 0.21 Å sideways from a site of W, with 1 O at 2.01 Å, 5 Se at 2.56 and 2.60 (×4) Å and 6 W at 3.04 (×2), 3.29 (×2) and 3.53 (×2) Å. One O lies 0.68 Å inwards and 0.08 Å sideways from a site of Se, with 1 Nb at 2.01 Å and 2 W at 2.06 Å. The two sites are 2.52 Å apart. The Nb and the O are 2.01 Å apart.", "Bader_charges_e": ["Nb +1.68", "O -1.18"], "one_electron_levels_in_the_gap_eV": {"HSE06": ["0.25: empty, 59% on W, 32% on Se, 8% on Nb"]}, "charge_correction_eV": 0.68, "nearest_atoms": ["Nb 0.00 -0.88 -0.06", "O 0.00 0.88 0.91", "W -1.57 1.72 -0.14", "W 1.57 1.72 -0.14", "Se 1.64 -2.01 1.61", "Se -1.64 -2.01 1.61", "Se 1.66 -2.07 -1.68", "Se -1.66 -2.07 -1.68", "Se 0.00 0.84 -1.95", "Se 3.19 0.83 1.60", "Se -3.19 0.83 1.60", "Se -1.60 3.59 1.58", "Se 1.60 3.59 1.58", "W 3.29 -1.07 -0.04", "W -3.29 -1.07 -0.04", "W 1.72 -3.97 -0.01", "W -1.72 -3.97 -0.01", "W 0.00 4.60 -0.07"]}, {"charge": 0, "method": "HSE06", "net_spin_μB": 1, "structure": "One Nb lies 0.18 Å sideways from a site of W, with 1 O at 2.04 Å, 5 Se at 2.57 and 2.59 (×4) Å and 6 W at 3.07 (×2), 3.29 (×2) and 3.48 (×2) Å. One O lies 0.69 Å inwards and 0.07 Å sideways from a site of Se, with 1 Nb at 2.04 Å and 2 W at 2.05 Å. The two sites are 2.52 Å apart. The Nb and the O are 2.03 Å apart.", "largest_moments_μB": ["W 0.28", "W 0.28", "Nb 0.15"], "Bader_charges_e": ["Nb +1.67", "O -1.18"], "one_electron_levels_in_the_gap_eV": {"HSE06": ["0.50: down, empty, 53% on W, 32% on Se, 12% on Nb"], "r²SCAN+rVV10 with spin–orbit coupling": []}, "nearest_atoms": ["Nb 0.00 -0.89 -0.08", "O 0.00 0.89 0.90", "W -1.56 1.75 -0.14", "W 1.56 1.75 -0.14", "Se 1.64 -1.99 1.61", "Se -1.64 -1.99 1.61", "Se 1.66 -2.04 -1.69", "Se -1.66 -2.04 -1.69", "Se 0.00 0.87 -1.95", "Se 3.18 0.85 1.59", "Se -3.18 0.85 1.59", "Se -1.60 3.60 1.58", "Se 1.60 3.60 1.58", "W 3.29 -1.06 -0.05", "W -3.29 -1.06 -0.05", "W 1.69 -3.94 -0.01", "W -1.69 -3.94 -0.01", "W 0.00 4.61 -0.07"]}, {"charge": -1, "method": "HSE06", "net_spin_μB": 0, "structure": "One Nb lies 0.05 Å along the normal and 0.12 Å sideways from a site of W, with 1 O at 2.09 Å, 5 Se at 2.56 (×2) and 2.58 (×3) Å and 6 W at 3.10 (×2), 3.28 (×2) and 3.38 (×2) Å. One O lies 0.69 Å inwards and 0.06 Å sideways from a site of Se, with 2 W at 2.04 Å and 1 Nb at 2.09 Å. The two sites are 2.52 Å apart. The Nb and the O are 2.09 Å apart.", "Bader_charges_e": ["Nb +1.63", "O -1.19"], "one_electron_levels_in_the_gap_eV": {"HSE06": [], "r²SCAN+rVV10 with spin–orbit coupling": []}, "charge_correction_eV": 0.76, "nearest_atoms": ["Nb 0.00 -0.92 -0.11", "O 0.00 0.92 0.89", "W -1.54 1.78 -0.14", "W 1.54 1.78 -0.14", "Se 1.62 -1.93 1.62", "Se -1.62 -1.93 1.62", "Se 1.66 -2.01 -1.73", "Se -1.66 -2.01 -1.73", "Se 0.00 0.89 -1.95", "Se 3.18 0.87 1.58", "Se -3.18 0.87 1.58", "Se -1.60 3.63 1.59", "Se 1.60 3.63 1.59", "W 1.64 -3.88 -0.02", "W 3.28 -1.03 -0.06", "W -3.28 -1.03 -0.06", "W -1.64 -3.88 -0.02", "W 0.00 4.65 -0.07"]}], "run_times": ["r²SCAN+rVV10 single point in our DFT code (48 atoms): 18 s on 4 vCPUs (AMD EPYC).", "r²SCAN+rVV10 rough relaxations of the search, up to eight in turn, in our DFT code, 15 runs (48 atoms): 43 to 7,303 s each on 4 vCPUs (AMD EPYC, Intel Xeon).", "relaxations with a learned potential, and not DFT (48 atoms): 8 s on one shared H100.", "relaxations with the learned potential PET-MAD, and not DFT (48 atoms): 83 s on 16 vCPUs (Intel Xeon).", "r²SCAN+rVV10 single point in our DFT code, 4 runs (108 atoms): 47 to 226 s each on 16 vCPUs (AMD EPYC, Intel Xeon).", "r²SCAN+rVV10 relaxation in our DFT code, 6 runs (108 atoms): 83 to 276 s each on 16 vCPUs (AMD EPYC, Intel Xeon, Intel Xeon 6975P-C).", "HSE06 single point in our DFT code (108 atoms): 17 s on one H200.", "HSE06 relaxation in our DFT code, 3 runs (108 atoms): 267 to 1,258 s each on 16 vCPUs (AMD EPYC, Intel Xeon).", "HSE06 relaxation in our DFT code (108 atoms): 23 s on one H100.", "HSE06 search for a lower electronic state in our DFT code, 3 runs (108 atoms): 58 to 137 s each on one H100.", "screened hybrid single point in our DFT code (108 atoms): 36 s on one H200.", "screened hybrid single point with a search for a lower electronic state in our DFT code, 3 runs (108 atoms): 69 to 131 s each on one H100.", "rev-vdW-DF2 single point in our DFT code (108 atoms): 42 s on 16 vCPUs (AMD EPYC).", "rev-vdW-DF2 relaxation with a search for a lower electronic state in our DFT code, 3 runs (108 atoms): 144 to 415 s each on 16 vCPUs (AMD EPYC, Intel Xeon).", "r²SCAN+rVV10 search for a lower electronic state in our DFT code, 2 runs (108 atoms): 689 to 1,162 s each on 16 vCPUs (Intel Xeon).", "r²SCAN+rVV10 spin–orbit single point in our DFT code (108 atoms): 15 s on one H200.", "r²SCAN+rVV10 spin–orbit single point with a search for a lower electronic state in our DFT code, 2 runs (108 atoms): 27 to 52 s each on one H100."]}